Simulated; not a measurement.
{"formula": "Lu2MgS4", "space_group": "Fd-3m", "property": "large polarons", "method": {"name": "r²SCAN, by Fröhlich's model and Feynman's solution of it, from the band masses, the Born charges and the vibrations at Γ", "program": "dft", "known_error": "In our tests on six simple semiconductors and halides, the electrons' coupling lay within 20% of the value that follows from measurements in five (listed by Devreese, arXiv:cond-mat/0004497) and was half of it in CuCl (whose measured phonon we took from memory), and holes, edges of d or f bands and compounds of Pb, Bi or Po weren't tested."}, "notes": ["Masses are in electron masses, at the polar phonons' energy from each band edge, and α is the Fröhlich coupling. The model leaves out short-range forces, which can trap a carrier whatever its α.", "The remaining notes are on the crystal's structure and ground state.", "The gap in r²SCAN is typically 20 to 30% too narrow, by our tests."], "caution": "The crystal's structure or ground state is in some doubt; see the notes after the results.", "structure": {"origin_choice": 2, "cell": {"a": 10.95}, "sites": [["Lu", "16c", 0, 0, 0], ["Mg", "8b", 0.375, 0.375, 0.375], ["S", "32e", 0.2443, 0.2443, 0.2443]], "relaxed_in": "r²SCAN", "starting_structure": "a measured one from the Crystallography Open Database"}, "values": {"electron_frohlich_coupling": 1.39, "electron_polaron_binding_meV": 57, "electron_polaron_mass_m_e": 0.57, "hole_frohlich_coupling": 2.06, "hole_polaron_binding_meV": 85, "hole_polaron_mass_m_e": 1.7, "mean_longitudinal_polar_phonon_meV": 40}, "ground_state": {"method": "r²SCAN", "program": "dft", "energy_above_hull_meV_per_atom": 0, "magnetic_order": "none"}, "notes_on_the_results": {"notes": ["ε∞ is 5.03 and ε₀ is 11.6, and 1/ε∞ − 1/ε₀, as a mean over directions, is 0.113. The longitudinal polar modes that screen most lie between 30 and 46 meV.", "Electrons, at Γ: the conductivity mass is 0.44, and α uses ⟨√m⟩² = 0.44. Summed over the polar modes, α is 1.39, and with a mean phonon of 40 meV the length √(ħ/2mω) is 14.7 Å. The polaron is bound by 56.7 meV, and its mass is 0.57.", "Holes, at Γ: the conductivity mass is 1.1, and α uses ⟨√m⟩² = 0.97, over 3 bands. Summed over the polar modes, α is 2.06, and with a mean phonon of 40 meV the length √(ħ/2mω) is 9.9 Å. The polaron is bound by 84.9 meV, and its mass is 1.7. The bands' mixing, which is left out, would make the polaron heavier. By direction and band, the masses run from about 0.25 to 2.4 or more, so one mass stands for them only roughly.", "The remaining notes are on the crystal's structure and ground state.", "Learned potentials relaxed some other structures of this formula and put them higher, and DFT didn't calculate them, so one may still be lower."]}, "run_times": {"this_property": ["r²SCAN DFPT Γ-point phonons, permittivity and Born charges with their ground state (14 atoms, 4×4×4 k-mesh, further k-points of its own for the field's response): 48 s on 16 vCPUs (AMD EPYC).", "r²SCAN single point with band energies (14 atoms, 3×3×3 k-mesh, bands at 49 k-points): 18 s on 4 vCPUs (AMD EPYC).", "Together these used 14 vCPU-minutes."]}}